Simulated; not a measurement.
{"formula": "Ca5NbN5", "space_group": "Pbcm", "property": "refractive index and optical absorption", "method": {"name": "r²SCAN by independent particles, moved to HSE06's gap, without excitons, local fields, phonons or spin–orbit coupling", "program": "dft", "known_error": "In our tests on 54 crystals with direct gaps over 1.2 eV, it missed the refractive index measured below the gap by 3% on average, while Abbe numbers were about a quarter too high, and absorption near the edge was often only half the measured."}, "notes": ["The onsets share the error of HSE06's gap. In our tests on 150 semiconductors to which it gave 1 to 4 eV, HSE06 missed the measured gap by 0.3 eV on average, and was up to about 1 eV too narrow in ionic ones.", "The remaining notes are on the crystal's structure and ground state.", "The gap in r²SCAN is typically 20 to 30% too narrow, by our tests."], "structure": {"cell": {"a": 6.134, "b": 16.93, "c": 6.881}, "sites": [["Ca", "4c", 0.0284, 0.25, 0], ["Ca", "4d", 0.1757, 0.081, 0.25], ["Ca", "4d", 0.4964, 0.2356, 0.25], ["Ca", "8e", 0.3113, 0.58, 0.0057], ["Nb", "4d", 0.2586, 0.4068, 0.25], ["N", "4d", 0.0417, 0.9431, 0.25], ["N", "4d", 0.1521, 0.6761, 0.25], ["N", "4d", 0.4629, 0.4935, 0.25], ["N", "8e", 0.3419, 0.157, 0.5218]], "relaxed_in": "r²SCAN", "starting_structure": "a guess, made by putting other elements into another crystal's structure, and relaxing or resizing it with learned potentials"}, "values": {"refractive_index_at_long_wavelengths": 2.35, "electronic_permittivity": 5.5, "refractive_index_at_589_nm": 2.5, "refractive_index_at_589_nm_by_polarisation": {"along a": 2.48, "along b": 2.53, "along c": 2.49}, "birefringence_at_long_wavelengths": 0.032, "birefringence_at_589_nm": 0.049, "abbe_number": null, "onset_of_direct_absorption_at_1_per_μm_eV": 2.81, "onset_above_band_gap_eV": 0.29, "onset_of_direct_absorption_at_10_per_μm_eV": 3.38, "direct_absorption_at_589_nm_per_μm": 0, "efficiency_of_an_ideal_solar_cell_0.5_μm_thick_by_direct_absorption_percent": 7.0}, "ground_state": {"method": "r²SCAN", "program": "dft", "energy_above_hull_meV_per_atom": 0, "magnetic_order": "none"}, "notes_on_the_results": {"notes": ["Every transition is moved up by 0.57 eV, which makes the least direct gap 2.59 eV, as in HSE06. The band gap in HSE06 is 2.52 eV, and without phonons nothing is absorbed between the two.", "The transition across r²SCAN's least direct gap, at Γ, is forbidden or nearly so: its Kane energy 2|p|²/m is under 0.01 eV. The first transition at that point whose mean Kane energy is 1 eV or more lies 1.40 eV higher.", "Some polarisation reaches 1 per μm at 2.66 eV, and at 3.07 eV all of them do, a spread of 0.41 eV. By axis, it is first reached at 3.07 eV along a, 2.97 eV along b and 2.66 eV along c.", "Up to 10 eV, the mean ε₂, smoothed by 0.1 eV, has peaks of 6.3 at 4.7 eV, 6.6 at 5.9 eV and 5.4 at 9.2 eV.", "The mean index rises by 0.1523 from 656 to 486 nm, for an Abbe number of 9.9, which doesn't count, since the crystal absorbs at or near those wavelengths.", "Sunlight (AM1.5G) offers 6.0 mA/cm² above the band gap of 2.52 eV, of which a film 500 nm thick on a mirror, with no reflection at its front, absorbs 3.5 by direct transitions. With only the radiative loss of a perfect absorber with that gap, a film's efficiency would be 7.0%."]}, "run_times": {"this_property": ["HSE06 single point with band energies (44 atoms, 18 k-points, bands at 6 k-points): 46 s on 32 vCPUs (Intel Xeon).", "r²SCAN single point with independent-particle optics (44 atoms, 24 k-points, 441 bands, k·p interpolation between the k-points): 6.1 min on 4 vCPUs (Intel Xeon).", "r²SCAN single point with independent-particle optics (44 atoms, 24 k-points, 1 k-point for the optics, 185 empty bands): 36 s on 16 vCPUs (AMD EPYC).", "Together these used 58 vCPU-minutes."]}}